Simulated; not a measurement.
{"material": "amorphous Tb₀.₈Si₀.₂O₀.₉₇N₀.₄₂ on monolayer MoS₂", "family": "amorphous insulators on monolayer channels", "design": {"channel": "MoS2", "host": "Tb", "guest": "Si", "share": 0.2, "nitrogen": 0.3}, "what": "one cell of amorphous Tb₀.₈Si₀.₂O₀.₉₇N₀.₄₂", "formula": "Tb34N18O42Si9", "method": "Quenched from the melt with the learned potential PET-MAD, which also gave the vibrations, and relaxed with its cell in r²SCAN (our DFT code). The gap with vibrations is from one snapshot, so its difference from the gap at rest is noisy. A gap is at Γ. It passes over one filled level for every 20 anions, and up to as many empty ones that are spread over fewer than ten atoms. The optical permittivity is from r²SCAN in VASP.", "check_against_measurements": {"summary": "This method failed its check, against 20 barriers for holes by photoemission on MoS₂ and WS₂ of one or more layers. A change of insulator was 1.31 eV off (root mean square), where 0.5 was allowed and predicting no change gives 1.28. The values were 1.0 eV off, and the worst, one each of TiO₂ and ZnO, 2.5 eV. Three changes of channel on silica were 0.95 eV off, against 0.57. Six conduction edges by internal photoemission were from 0.4 eV too low to 1.4 eV too high. These figures are from before hydrogen was tethered to the anions in the melt. The channel's gap, which the barrier for electrons subtracts, is unchecked, as are the density, the permittivity and the bonds.", "properties": {}}, "known_limit": "Where our DFT code holds a lanthanide's 4f shell in the core, it uses pslibrary's PAW files with an added f projector. That projector was set by agreement with VASP, so a repeat in VASP isn't wholly independent.", "caveats": ["The learned potential treated Tb as Y. DFT has Tb with its 4f shell in the core, so the edges leave out any 4f levels.", "By our own rule, a cell is partly crystallised if its cations' strongest Bragg peak is over half a perfect crystal's. Glassy ones have 0.15 to 0.4 of it, and some lie between.", "The hybrid's gaps of these glasses can miss those of real films by about 2 eV either way. Silica's is 9.9 eV against a measured 8.9 (Afanas'ev and Stesmans, 2000)."], "quench_ps": 14.1, "partly_crystallised": false, "density_g_cm3": 7.015, "optical_permittivity_zz": 4.176, "gap_ev": {"r2scan": 2.875, "hse06": 3.672, "dielectric_dependent_pbe0": 4.316, "dielectric_dependent_pbe0_with_vibrations": 4.136}, "cations": {"Si": {"anions_around": 4.0, "median_bond_angstrom": 1.685}, "Tb": {"anions_around": 6.0, "median_bond_angstrom": 2.328}}, "largest_force_left_ev_angstrom": 0.047, "structure_from_learned_potential": {"lattice_angstrom": [[11.544, 0.0, 0.0], [0.0, 11.544, 0.0], [0.0, 0.0, 11.544]], "sites_fractional": [["O", 0.3859, 0.0405, 0.9438], ["O", 0.6886, 0.6926, 0.8967], ["Tb", 0.4328, 0.282, 0.6506], ["O", 0.8478, 0.5567, 0.1352], ["Tb", 0.1607, 0.492, 0.1745], ["Tb", 0.1977, 0.8294, 0.1558], ["N", 0.7205, 0.7895, 0.1786], ["Tb", 0.4079, 0.6197, 0.3405], ["O", 0.6899, 0.3582, 0.1498], ["N", 0.275, 0.2736, 0.5413], ["Tb", 0.3006, 0.1086, 0.1534], ["O", 0.0952, 0.6597, 0.2254], ["Tb", 0.0879, 0.7571, 0.4027], ["Tb", 0.9006, 0.1159, 0.3909], ["N", 0.5197, 0.3604, 0.4917], ["Si", 0.2861, 0.7709, 0.8916], ["Tb", 0.7396, 0.8625, 0.9485], ["Tb", 0.3685, 0.279, 0.3705], ["N", 0.3043, 0.6481, 0.8106], ["Tb", 0.8466, 0.1437, 0.8181], ["O", 0.7838, 0.9647, 0.4383], ["Tb", 0.8556, 0.3772, 0.0696], ["Tb", 0.8139, 0.5799, 0.7832], ["Si", 0.4081, 0.1854, 0.926], ["O", 0.7768, 0.7188, 0.5782], ["O", 0.5125, 0.1999, 0.831], ["O", 0.9496, 0.0518, 0.5703], ["O", 0.5997, 0.9569, 0.2962], ["N", 0.4445, 0.2349, 0.0575], ["N", 0.7492, 0.97, 0.7945], ["Tb", 0.6194, 0.3734, 0.8647], ["N", 0.0388, 0.2632, 0.417], ["N", 0.7588, 0.2408, 0.4176], ["Si", 0.6681, 0.929, 0.1722], ["N", 0.3744, 0.9248, 0.1523], ["O", 0.1869, 0.7414, 0.9938], ["O", 0.2809, 0.7696, 0.3275], ["O", 0.5143, 0.7196, 0.666], ["O", 0.1631, 0.009, 0.0709], ["N", 0.121, 0.6388, 0.555], ["Tb", 0.9181, 0.7228, 0.1762], ["Tb", 0.6191, 0.1205, 0.4545], ["Si", 0.833, 0.6085, 0.5022], ["Si", 0.5142, 0.8153, 0.5646], ["N", 0.5898, 0.9627, 0.0483], ["O", 0.9908, 0.8807, 0.6989], ["O", 0.8882, 0.6876, 0.3903], ["Tb", 0.6317, 0.1773, 0.1143], ["O", 0.5452, 0.5433, 0.2289], ["Tb", 0.2262, 0.4717, 0.4996], ["Tb", 0.0415, 0.7838, 0.8588], ["O", 0.9927, 0.0776, 0.9176], ["O", 0.611, 0.9149, 0.5823], ["O", 0.6887, 0.4565, 0.7064], ["O", 0.9169, 0.2752, 0.7051], ["O", 0.2876, 0.2272, 0.8646], ["N", 0.1484, 0.0815, 0.6775], ["O", 0.137, 0.9093, 0.5211], ["Tb", 0.7893, 0.3388, 0.5863], ["Si", 0.0635, 0.263, 0.2732], ["O", 0.6875, 0.1737, 0.6562], ["O", 0.7732, 0.027, 0.1577], ["O", 0.9831, 0.1566, 0.2176], ["Si", 0.4474, 0.924, 0.0254], ["N", 0.4494, 0.4498, 0.7543], ["O", 0.465, 0.1015, 0.5897], ["Tb", 0.6503, 0.3844, 0.3379], ["O", 0.2724, 0.4655, 0.0263], ["Si", 0.0611, 0.9786, 0.6226], ["Tb", 0.416, 0.9082, 0.3338], ["O", 0.367, 0.5935, 0.5226], ["Tb", 0.716, 0.8035, 0.381], ["O", 0.0157, 0.373, 0.1914], ["O", 0.2009, 0.249, 0.2329], ["O", 0.3342, 0.0757, 0.3536], ["Tb", 0.2879, 0.0575, 0.5429], ["Tb", 0.1797, 0.0529, 0.8676], ["O", 0.5395, 0.2191, 0.2892], ["N", 0.3028, 0.4642, 0.3029], ["Tb", 0.2686, 0.7402, 0.6416], ["N", 0.2161, 0.867, 0.8034], ["Tb", 0.5433, 0.5242, 0.5909], ["O", 0.7203, 0.532, 0.4565], ["O", 0.7751, 0.4706, 0.93], ["O", 0.9231, 0.8298, 0.0086], ["O", 0.5355, 0.7565, 0.4344], ["O", 0.3859, 0.8742, 0.5484], ["Tb", 0.08, 0.2537, 0.6064], ["Tb", 0.4968, 0.6451, 0.8468], ["Tb", 0.8129, 0.909, 0.6233], ["Tb", 0.2671, 0.4628, 0.8325], ["O", 0.0258, 0.8794, 0.2426], ["Si", 0.039, 0.5603, 0.6547], ["Tb", 0.4323, 0.4239, 0.1138], ["O", 0.1283, 0.4419, 0.6745], ["N", 0.0038, 0.6138, 0.7879], ["O", 0.5365, 0.5068, 0.9814], ["Tb", 0.581, 0.0439, 0.7368], ["Tb", 0.973, 0.0124, 0.0975], ["O", 0.747, 0.231, 0.9575], ["Tb", 0.6734, 0.5939, 0.0859], ["N", 0.9094, 0.5192, 0.589], ["N", 0.4235, 0.8055, 0.942]]}, "structure_after_r2scan": {"lattice_angstrom": [[11.792, 0.141, 0.047], [0.141, 11.437, 0.156], [0.047, 0.156, 11.553]], "sites_fractional": [["O", 0.3781, 0.0378, 0.9486], ["O", 0.6901, 0.6917, 0.8998], ["Tb", 0.4477, 0.2954, 0.6333], ["O", 0.8489, 0.5515, 0.127], ["Tb", 0.1643, 0.4921, 0.174], ["Tb", 0.1954, 0.8276, 0.1552], ["N", 0.7192, 0.7805, 0.1779], ["Tb", 0.4144, 0.6109, 0.3428], ["O", 0.6914, 0.3547, 0.154], ["N", 0.2822, 0.2722, 0.542], ["Tb", 0.293, 0.1083, 0.152], ["O", 0.0949, 0.6599, 0.2277], ["Tb", 0.0904, 0.7566, 0.4014], ["Tb", 0.8954, 0.115, 0.3866], ["N", 0.4941, 0.4059, 0.4706], ["Si", 0.284, 0.7686, 0.8951], ["Tb", 0.7418, 0.8629, 0.9461], ["Tb", 0.3619, 0.2839, 0.3641], ["N", 0.3046, 0.6498, 0.8106], ["Tb", 0.8476, 0.1445, 0.8203], ["O", 0.7783, 0.9601, 0.4308], ["Tb", 0.8562, 0.3654, 0.0747], ["Tb", 0.8143, 0.5799, 0.7868], ["Si", 0.4004, 0.1829, 0.9292], ["O", 0.7789, 0.7125, 0.575], ["O", 0.4952, 0.1981, 0.8276], ["O", 0.9546, 0.031, 0.5504], ["O", 0.592, 0.9461, 0.2907], ["N", 0.4431, 0.2291, 0.0587], ["N", 0.7554, 0.9729, 0.7857], ["Tb", 0.6266, 0.361, 0.8505], ["N", 0.0303, 0.2556, 0.4124], ["N", 0.7458, 0.2297, 0.4328], ["Si", 0.6611, 0.9189, 0.1672], ["N", 0.3707, 0.9224, 0.1554], ["O", 0.1854, 0.7341, 0.9967], ["O", 0.2777, 0.7661, 0.3305], ["O", 0.5255, 0.7297, 0.677], ["O", 0.1565, 0.0103, 0.0755], ["N", 0.1231, 0.64, 0.5592], ["Tb", 0.9164, 0.7147, 0.179], ["Tb", 0.6173, 0.0934, 0.4298], ["Si", 0.8404, 0.6021, 0.5022], ["Si", 0.5205, 0.8227, 0.5711], ["N", 0.5831, 0.9539, 0.0444], ["O", 0.9983, 0.8782, 0.6981], ["O", 0.8921, 0.6835, 0.3897], ["Tb", 0.6287, 0.174, 0.1133], ["O", 0.5444, 0.5403, 0.2224], ["Tb", 0.2467, 0.4843, 0.5156], ["Tb", 0.0422, 0.7827, 0.8636], ["O", 0.9914, 0.0732, 0.9189], ["O", 0.6167, 0.9203, 0.581], ["O", 0.689, 0.4698, 0.7017], ["O", 0.9214, 0.2663, 0.697], ["O", 0.2775, 0.2302, 0.8808], ["N", 0.1419, 0.085, 0.6717], ["O", 0.153, 0.9044, 0.5275], ["Tb", 0.792, 0.3427, 0.5887], ["Si", 0.0556, 0.2666, 0.2693], ["O", 0.6833, 0.2202, 0.7079], ["O", 0.7622, 0.0192, 0.1547], ["O", 0.9695, 0.1701, 0.2067], ["Si", 0.4419, 0.919, 0.027], ["N", 0.4503, 0.4551, 0.7451], ["O", 0.4855, 0.1137, 0.5732], ["Tb", 0.6446, 0.3819, 0.3418], ["O", 0.2801, 0.4672, 0.026], ["Si", 0.0665, 0.9758, 0.6181], ["Tb", 0.408, 0.902, 0.3376], ["O", 0.3676, 0.6192, 0.5316], ["Tb", 0.715, 0.7945, 0.3809], ["O", 0.0143, 0.3838, 0.192], ["O", 0.1916, 0.2537, 0.2308], ["O", 0.3306, 0.0755, 0.3542], ["Tb", 0.2959, 0.0659, 0.5479], ["Tb", 0.1738, 0.0573, 0.8675], ["O", 0.5395, 0.2204, 0.2928], ["N", 0.2969, 0.4709, 0.3096], ["Tb", 0.2639, 0.7527, 0.6406], ["N", 0.2144, 0.8715, 0.8108], ["Tb", 0.549, 0.5477, 0.5885], ["O", 0.7324, 0.5251, 0.4557], ["O", 0.7783, 0.457, 0.9257], ["O", 0.9207, 0.829, 0.0115], ["O", 0.5403, 0.7529, 0.4468], ["O", 0.395, 0.8848, 0.5562], ["Tb", 0.0824, 0.2629, 0.5979], ["Tb", 0.4951, 0.6432, 0.8495], ["Tb", 0.8221, 0.9005, 0.6185], ["Tb", 0.2712, 0.4605, 0.8328], ["O", 0.0222, 0.8811, 0.2441], ["Si", 0.0419, 0.5603, 0.6575], ["Tb", 0.4378, 0.4219, 0.1084], ["O", 0.1335, 0.4414, 0.6804], ["N", 0.0022, 0.6153, 0.7878], ["O", 0.5431, 0.4963, 0.9753], ["Tb", 0.5907, 0.0589, 0.7324], ["Tb", 0.9672, 0.0108, 0.1003], ["O", 0.7454, 0.221, 0.9642], ["Tb", 0.6754, 0.5861, 0.0815], ["N", 0.9188, 0.5142, 0.5907], ["N", 0.4158, 0.7982, 0.9509]]}, "run_times": ["r²SCAN and HSE06 on the channel in our DFT code, 2 runs (3 to 12 atoms): 8 to 30 s each on 16 vCPUs (AMD EPYC, Intel Xeon).", "melt, quench and vibrations of the glass with PET-MAD, 6 runs (103 atoms): 1,959 to 2,384 s each on 4 vCPUs (AMD EPYC).", "r²SCAN relaxation of the glass in our DFT code, 6 runs (103 atoms): 159 to 910 s each on 16 vCPUs (AMD EPYC, Intel Xeon).", "levels of the glass in our DFT code, once with HSE06 and twice with dielectric-dependent PBE0, 6 runs (103 atoms): 219 to 368 s each on 16 vCPUs (AMD EPYC).", "melt and quench of the film with PET-MAD, 16 runs (131 atoms): 889 to 2,569 s each on 4 vCPUs (AMD EPYC, Intel Xeon).", "relaxation of the sheet on the film with PET-MAD and D3, 16 runs (167 atoms): 389 to 765 s each on 4 vCPUs (AMD EPYC).", "r²SCAN+rVV10 relaxation of the stack in our DFT code, 16 runs (167 atoms): 89 to 169 s each on 16 vCPUs (AMD EPYC, Intel Xeon)."]}